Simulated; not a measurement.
{"formula": "Na2BCl5", "space_group": "Cm", "property": "refractive index and optical absorption", "method": {"name": "r²SCAN+rVV10 by independent particles, moved to HSE06's gap, without excitons, local fields, phonons or spin–orbit coupling", "program": "dft", "known_error": "In our tests on 54 crystals with direct gaps over 1.2 eV, it missed the refractive index measured below the gap by 3% on average, while Abbe numbers were about a quarter too high, and absorption near the edge was often only half the measured."}, "notes": ["The onsets rest on HSE06's gap, which is too narrow in such halides, and leave out excitons, which lower a real edge and so take back part of that error. In our tests on five, that gap lay from 1.5 eV under the measured edge of absorption to 0.3 above it.", "Coordinates of k are in the reciprocal axes of the conventional cell.", "The remaining notes are on the crystal's structure and ground state.", "The gap of a halide in r²SCAN+rVV10 is typically 25 to 35% too narrow, by our tests."], "caution": "The crystal's structure or ground state is in some doubt; see the notes after the results.", "structure": {"cell": {"a": 7.438, "b": 7.431, "c": 7.531, "beta": 89.68}, "sites": [["Na", "4b", 0, 0.2459, 0], ["B", "2a", 0.0039, 0, 0.4865], ["Cl", "2a", 0.1622, 0, 0.6563], ["Cl", "2a", 0.2538, 0, 0.0946], ["Cl", "2a", 0.7447, 0, 0.9082], ["Cl", "4b", 0.4227, 0.2969, 0.4048]], "relaxed_in": "r²SCAN+rVV10", "starting_structure": "a calculated one from the Alexandria database"}, "values": {"refractive_index_at_long_wavelengths": 1.58, "electronic_permittivity": 2.51, "refractive_index_at_589_nm": 1.6, "refractive_index_at_589_nm_by_polarisation": {"at 39° from a": 1.54, "along b": 1.63, "at 39° from c": 1.64}, "birefringence_at_long_wavelengths": 0.09, "birefringence_at_589_nm": 0.097, "abbe_number": 43, "onset_of_direct_absorption_at_1_per_μm_eV": 5.6, "onset_above_band_gap_eV": 0.07, "onset_of_direct_absorption_at_10_per_μm_eV": 5.65, "direct_absorption_at_589_nm_per_μm": 0, "efficiency_of_an_ideal_solar_cell_0.5_μm_thick_by_direct_absorption_percent": 0.0}, "ground_state": {"method": "r²SCAN+rVV10", "program": "dft", "energy_above_hull_meV_per_atom": 91, "magnetic_order": "none"}, "notes_on_the_results": {"notes": ["Every transition is moved up by 0.88 eV, which makes the least direct gap 5.60 eV, as in HSE06. The band gap in HSE06 is 5.52 eV, and without phonons nothing is absorbed between the two.", "The transition across r²SCAN+rVV10's least direct gap, at a point near k = (0.49, 0.3, 0.02), is weak: its Kane energy 2|p|²/m is 0.11 eV, as a mean over polarisations. The first transition at that point whose mean Kane energy is 1 eV or more lies 2.69 eV higher. But absorption is strong just above that gap, so the transition across the least direct gap doesn't describe the edge.", "Up to 13 eV, the mean ε₂, smoothed by 0.1 eV, has 7 peaks, of which the lowest in energy and the most prominent are 0.76 at 5.7 eV, 2.3 at 7.2 eV, 2.3 at 7.7 eV and 4.0 at 11.3 eV.", "The remaining notes are on the crystal's structure and ground state.", "The crystal's strongest bonds, judged by their lengths, formed layers before its relaxation, and now form a three-dimensional network."]}, "run_times": {"this_property": ["HSE06 single point with band energies (8 atoms, 30 k-points, bands at 6 k-points): 9 s on 16 vCPUs (Intel Xeon).", "r²SCAN+rVV10 single point with independent-particle optics (8 atoms, 96 k-points, 48-point k-mesh for the optics, 67 bands, k·p interpolation between the k-points): 59 s on 4 vCPUs (Intel Xeon).", "r²SCAN+rVV10 single point with independent-particle optics (8 atoms, 96 k-points, 1 k-point for the optics, 22 empty bands): 27 s on 4 vCPUs (Intel Xeon).", "Together these used 8.1 vCPU-minutes."]}}